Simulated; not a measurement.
{"formula": "Li2CoMn(PO4)2", "space_group": "P2_1/m", "property": "Bader charges", "method": {"name": "r²SCAN+U (U = 2.3 eV on Co and 1.7 eV on Mn), with Bader's analysis of the density", "program": "our DFT code", "known_error": "In our tests on over 100 crystals, our DFT code's and VASP's mean charges of an element differed by 0.01 e in the median, and by about 0.3 e at most, in perchlorates, where our DFT code's match a calculation with all the electrons."}, "notes": ["A Bader charge is not an oxidation state: in a salt it's usually smaller, and in an alloy it also counts how the atoms share the space.", "Our own script averages the atoms' charges, and gives any maximum of the density on a bond between two like atoms of a non-metal or metalloid to those atoms.", "The remaining notes are on the crystal's structure and ground state.", "In our tests on oxides, the gap in r²SCAN with a U missed measured ones by 0.5 eV on average, and was about as often too wide as too narrow.", "r²SCAN+U can choose the wrong magnetic order, or give one to a crystal that really has none."], "structure": {"cell": {"a": 4.705, "b": 6.018, "c": 10.335, "beta": 90.03}, "sites": [["Li", "2a", 0, 0, 0], ["Li", "2d", 0.5, 0, 0.5], ["Co", "2e", 0.032, 0.25, 0.2787], ["Mn", "2e", 0.4787, 0.25, 0.7775], ["P", "2e", 0.5927, 0.25, 0.0954], ["P", "2e", 0.9199, 0.25, 0.5876], ["O", "2e", 0.2434, 0.25, 0.5909], ["O", "2e", 0.2684, 0.25, 0.1007], ["O", "2e", 0.7108, 0.25, 0.9563], ["O", "2e", 0.7938, 0.25, 0.4501], ["O", "4f", 0.2123, 0.5461, 0.3409], ["O", "4f", 0.271, 0.547, 0.8351]], "relaxed_in": "r²SCAN+U (U = 2.3 eV on Co and 1.7 eV on Mn)", "starting_structure": "a calculated one from the Materials Project"}, "values": {"mean_charges_e": {"Li": 0.91, "Co": 1.48, "Mn": 1.6, "P": 3.86, "O": -1.58}, "mean_basin_volumes_Å3": {"Li": 3.1, "Co": 9.8, "Mn": 10.2, "P": 2.8, "O": 14.3}}, "ground_state": {"method": "r²SCAN+U", "program": "our DFT code", "energy_above_hull_meV_per_atom": 2, "magnetic_order": "antiferromagnetic"}, "run_times": {"this_property": ["Our DFT code, r²SCAN+U single point with Bader charges (28 atoms, 120 k-points, spin-polarised): 2.3 min on 16 vCPUs (Intel Xeon)."]}}